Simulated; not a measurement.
{"formula": "SrBi4Ti4O15", "space_group": "Cmc2_1", "property": "band gap under pressure", "method": {"name": "r²SCAN, from cells of slightly less and more volume with the shape and atoms relaxed, at 0 K", "program": "dft", "known_error": "In our tests of r²SCAN on nine mostly stiff crystals without moments, the gap's dE/d ln V was on average 1.0 eV from the measured one and its dE/dP 7 meV per GPa, though a soft crystal's error per GPa can be many times that."}, "notes": ["The slopes leave out spin–orbit coupling, which can change them.", "The remaining notes are on the crystal's structure and ground state.", "With spin–orbit coupling a gap in r²SCAN is usually too narrow, so it needn't be nearer the real one than the gap without."], "caution": "Some of these results are doubtful; see the notes after them.", "values": {"gap_slope_with_pressure_meV_per_GPa": null, "gap_slope_with_log_volume_eV": null, "least_direct_gap_slope_with_log_volume_eV": null, "hydrostatic_bulk_modulus_GPa": 86.9}, "structure": {"cell": {"a": 40.734, "b": 5.464, "c": 5.511}, "sites": [["Sr", "4a", 0, 0.2446, -0.0098], ["Bi", "8b", 0.1019, 0.2465, 0.0404], ["Bi", "8b", 0.2189, 0.2747, 0.0687], ["Ti", "8b", 0.0478, 0.2504, 0.4886], ["Ti", "8b", 0.1509, 0.2495, 0.4901], ["O", "4a", 0, 0.2964, 0.458], ["O", "8b", 0.0428, 0.0215, 0.728], ["O", "8b", 0.0531, 0.4721, 0.1809], ["O", "8b", 0.0955, 0.1912, 0.441], ["O", "8b", 0.1371, 0.4832, 0.7332], ["O", "8b", 0.1473, 0.0363, 0.1839], ["O", "8b", 0.1934, 0.3081, 0.4766], ["O", "8b", 0.2499, 0.013, 0.2857]], "relaxed_in": "r²SCAN", "starting_structure": "a calculated one from the Materials Project"}, "ground_state": {"method": "r²SCAN", "program": "dft", "energy_above_hull_meV_per_atom": 3, "band_gap_eV": 2.99, "band_gap_with_spin_orbit_eV": 2.82, "magnetic_order": "none"}, "notes_on_the_results": {"notes": ["With 2% less and more volume (steps of 0.02 in ln V), and the shape and atoms relaxed, the pressure changes by +1.86 and −1.62 GPa, which is a bulk modulus of 86.9 GPa. Each 1% of volume changes a by 0.37%, b by 0.23% and c by 0.40%.", "The r²SCAN gap changes by −9 meV when squeezed and by +21 meV when stretched. Those make no single slope. The squeezed side alone gives a dE/d ln V of 0.45 eV and the stretched side 1.07, and neither counts as a result.", "The least direct gap changes by +5 meV when squeezed and by +7 meV when stretched. Those make no single slope. The squeezed side alone gives a dE/d ln V of −0.24 eV and the stretched side 0.34, and neither counts as a result.", "The remaining notes are on the crystal's structure and ground state.", "The ground state's band edges weren't searched for again with spin–orbit coupling, so its gap with that may be too wide.", "Without spin–orbit coupling, a wide gap in r²SCAN of an oxide of Bi is typically within about 10% of the measured edge of absorption."]}, "run_times": {"this_property": ["r²SCAN relaxation in a fixed cell, 8 runs (48 atoms, 100 k-points): from 3.0 min (6 steps) to 7.3 min (8 steps) on 16 vCPUs (Intel Xeon), summing to 38 min.", "r²SCAN single point with band energies, 3 runs (48 atoms, bands at 28 k-points): from 43 s (20 k-points) to 66 s (25 k-points) on 16 vCPUs (Intel Xeon), summing to 2.7 min.", "Together these used 11 vCPU-hours."]}}